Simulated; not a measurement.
{"formula": "K2NaCrF6", "space_group": "Fm-3m", "property": "Bader charges", "method": {"name": "r²SCAN+U (U = 1 eV on Cr), with Bader's analysis of the density", "program": "our DFT code", "known_error": "In our tests on over 100 crystals, our DFT code's and VASP's mean charges of an element differed by 0.01 e in the median, and by about 0.3 e at most, in perchlorates, where our DFT code's match a calculation with all the electrons."}, "notes": ["A Bader charge is not an oxidation state: in a salt it's usually smaller, and in an alloy it also counts how the atoms share the space.", "Our own script averages the atoms' charges, and gives any maximum of the density on a bond between two like atoms of a non-metal or metalloid to those atoms.", "The remaining notes are on the crystal's structure and ground state.", "In our tests on five chlorides and bromides, the gap in r²SCAN with a U was up to 1.5 eV too narrow. We have tested no fluoride, whose gap may be several eV too narrow.", "r²SCAN+U can choose the wrong magnetic order, or give one to a crystal that really has none."], "caution": "The crystal's structure or ground state is in some doubt; see the notes after the results.", "values": {"mean_charges_e": {"K": 0.9, "Na": 0.9, "Cr": 2.04, "F": -0.79}, "mean_basin_volumes_Å3": {"K": 18.7, "Na": 7.3, "Cr": 7.3, "F": 14.6}}, "structure": {"cell": {"a": 8.239}, "sites": [["K", "8c", 0.25, 0.25, 0.25], ["Na", "4a", 0, 0, 0], ["Cr", "4b", 0.5, 0.5, 0.5], ["F", "24e", 0.2682, 0, 0]], "relaxed_in": "r²SCAN+U (U = 1 eV on Cr)", "starting_structure": "a measured one from the Crystallography Open Database"}, "ground_state": {"method": "r²SCAN+U", "program": "our DFT code", "energy_above_hull_meV_per_atom": 0, "magnetic_order": "ferromagnetic", "kind_of_order_is_decided_in_this_method": false}, "notes_on_the_results": {"notes": ["The remaining notes are on the crystal's structure and ground state.", "The magnetic order is undecided, since the lowest states are too close to rank with confidence.", "The gap depends on the order: in r²SCAN+U and on the same k-points, another state, with opposed spins and no net moment, has a gap that is 0.07 eV wider."]}, "run_times": {"this_property": ["Our DFT code, r²SCAN+U single point with Bader charges (10 atoms, 432 k-points, spin-polarised): 16 s on 4 vCPUs (AMD EPYC)."]}}